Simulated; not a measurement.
{"formula": "Sr3CuTa2O9", "space_group": "C2/m", "property": "electric field gradients and quadrupole couplings", "method": {"name": "r²SCAN+U (U = 3 eV on Cu)", "program": "dft", "known_error": "In our tests on 74 crystals, none a known magnet or with a U, 83 quadrupole couplings lay typically 10% from the measured ones, but small ones can be far off, and in four salts with nearly degenerate d orbitals Fe's Mössbauer splittings were mostly 1.6 to 3 times too large."}, "notes": ["The gradients are for atoms at rest. Vzz is the tensor's principal value of largest size. A coupling is the size of eQVzz/h, for the isotope's tabulated quadrupole moment Q (Stone, IAEA, INDC(NDS)-0833, 2021). A site's number counts its element's sites in the structure's order.", "Spin–orbit coupling is left out, which can move the gradients at and beside Ta. In our tests it moved some heavy elements' by next to nothing, and Bi's in Bi₂Se₃ by over half.", "The gradients are those of the magnetic state, whose order, uneven filling of the orbitals or slight distortion can give a site a gradient or an asymmetry that the structure's symmetry forbids. Where it makes a site's atoms differ, the largest is given. An NQR line leaves out the hyperfine field of that order, which would split it.", "The remaining notes are on the crystal's structure and ground state.", "In our tests on ten oxides and oxychlorides of divalent Cu, the gap in r²SCAN with a U missed measured ones by 0.4 eV on average, and was from 1.0 too narrow to 0.4 too wide.", "r²SCAN+U can choose the wrong magnetic order, or give one to a crystal that really has none.", "With a U, an order of the d orbitals can distort a crystal far more than it really does."], "caution": "Some of these results are doubtful; see the notes after them.", "values": {"sites": {"Sr1": {"Vzz_1e21_V_per_m2": 4.91, "asymmetry": 0.57, "isotope": "87Sr", "quadrupole_coupling_size_MHz": 36.2, "highest_NQR_line_MHz": 5.87}, "Sr2": {"Vzz_1e21_V_per_m2": -3.41, "asymmetry": 0.75, "isotope": "87Sr", "quadrupole_coupling_size_MHz": 25.2, "highest_NQR_line_MHz": 3.99}, "Cu": {"Vzz_1e21_V_per_m2": -20.6, "asymmetry": 0.03, "Vzz_axis": "at 89° to its shortest bond (to O)", "isotope": "63Cu", "quadrupole_coupling_size_MHz": 110, "highest_NQR_line_MHz": 54.8}, "Ta": {"Vzz_1e21_V_per_m2": -3.6, "asymmetry": 0.56, "isotope": "181Ta", "quadrupole_coupling_size_MHz": 276, "highest_NQR_line_MHz": 57.2}, "O1": {"Vzz_1e21_V_per_m2": 1.61, "asymmetry": 0.11, "isotope": "17O", "quadrupole_coupling_size_MHz": 0.995, "highest_NQR_line_MHz": 0.298}, "O2": {"Vzz_1e21_V_per_m2": 1.66, "asymmetry": 0.96, "isotope": "17O", "quadrupole_coupling_size_MHz": 1.03, "highest_NQR_line_MHz": 0.274}, "O3": {"Vzz_1e21_V_per_m2": -1.38, "asymmetry": 0.24, "isotope": "17O", "quadrupole_coupling_size_MHz": 0.853, "highest_NQR_line_MHz": 0.253}, "O4": {"Vzz_1e21_V_per_m2": 2.9, "asymmetry": 0.17, "isotope": "17O", "quadrupole_coupling_size_MHz": 1.8, "highest_NQR_line_MHz": 0.536}}}, "structure": {"cell": {"a": 10.011, "b": 5.556, "c": 6.99, "beta": 93.34}, "sites": [["Sr", "2a", 0, 0, 0], ["Sr", "4i", 0.3327, 0, 0.6654], ["Cu", "2c", 0, 0, 0.5], ["Ta", "4i", 0.3416, 0, 0.1782], ["O", "2b", 0, 0.5, 0], ["O", "4e", 0.25, 0.25, 0], ["O", "4i", 0.1965, 0, 0.341], ["O", "8j", 0.0652, 0.2476, 0.6825]], "relaxed_in": "r²SCAN+U (U = 3 eV on Cu)", "starting_structure": "a calculated one from the Alexandria database"}, "ground_state": {"method": "r²SCAN+U", "program": "dft", "energy_above_hull_meV_per_atom": 4, "magnetic_order": "antiferromagnetic"}, "notes_on_the_results": {"notes": ["By Löwdin's projections, Cu's d orbitals hold 9.22 electrons, and dxy + dx²−y² − (dxz + dyz)/2 − dz² is −0.70, with z along the axis of Vzz. These counts move charge from anions to cations, so they compare only between sites with like neighbours, and to about 0.03 electron. A positive imbalance makes Vzz more positive, but uneven p orbitals, which aren't counted, often outweigh it.", "Where the asymmetry is near 1, Vzz's sign and axis say little.", "The remaining notes are on the crystal's structure and ground state.", "The crystal's relaxation began in space group P-3m1 with 15 atoms in the primitive cell, and didn't keep that symmetry.", "The electrons with a U may settle in several states, and this is the lowest that a search found in this cell."]}, "run_times": {"this_property": ["r²SCAN+U single point with electric field gradients (30 atoms, 120 k-points, spin-polarised): 30 s on 16 vCPUs (AMD EPYC).", "r²SCAN+U single point (30 atoms, 120 k-points, spin-polarised): 45 s on 16 vCPUs (AMD EPYC).", "Together these used 20 vCPU-minutes."]}}